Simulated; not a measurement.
{"formula": "K3UPu2S6", "space_group": "C2/m", "property": "effective masses", "method": {"name": "r²SCAN+rVV10 without spin–orbit coupling or phonons, as the bare bands' conductivity masses, averaged over each edge's carriers at 300 K", "program": "The DFT code and BoltzTraP2 26.3.1"}, "notes": ["A carrier's mass is the harmonic mean over directions.", "The distance to the next band is the least at one k-point, among the states within 0.1 eV of the edge.", "A density-of-states mass is that of one band with both spins which would hold as many carriers.", "The moments are held in their order, which a real crystal may have lost at 300 K. Another order, even of nearly the same energy, can halve or double a heavy mass.", "Values are capped at 50 mₑ. A heavier mass is only rough, and the interpolation's noise can make it far too light.", "In reality an actinide's 5f bands are much changed by spin–orbit coupling and by correlation, which are left out, so the figures for any edge that is made of them are only a rough guide.", "Coordinates of k are in the reciprocal axes of the conventional cell.", "The remaining notes are on the crystal's structure and ground state.", "A partly filled 5f shell has several states in r²SCAN, and a calculation can end in one that is up to 0.1 eV per atom above the lowest, with another gap and another ranking of the magnetic orders.", "The ground state's moments on uranium and plutonium are the spins alone, without the orbital moments that spin–orbit coupling brings. The real moments on uranium and plutonium, and their order, may be quite different, or they may vanish.", "r²SCAN puts the filled 5f levels of uranium and plutonium too high and the empty ones too low, so the real gap may be much wider than r²SCAN's.", "r²SCAN+rVV10 can choose the wrong magnetic order, or give one to a crystal that really has none."], "caution": "Some of these results are doubtful; see the notes after them.", "values": {"electron_mass_mₑ": 6.2, "electron_masses_by_direction_mₑ": {"along a": 3.0, "along b": 6.8, "normal to the ab plane": "over 50"}, "electron_density_of_states_mass_mₑ": 5.6, "effective_density_of_conduction_states_at_300_K_per_cm3": 3.3e+20, "conduction_bottom_at": "Γ", "distance_to_the_next_conduction_band_of_its_spin_eV": 0.05, "distance_to_the_conduction_bottom_of_the_other_spin_eV": 0.79, "hole_mass_mₑ": 3.8, "hole_masses_by_direction_mₑ": {"along b": 2.5, "along a": 2.6, "normal to the ab plane": "over 50"}, "hole_density_of_states_mass_mₑ": 7.2, "effective_density_of_valence_states_at_300_K_per_cm3": 4.8e+20, "valence_top_at": "zone-boundary point k = (0.5, 0.5, −0.5)", "distance_to_the_next_valence_band_of_its_spin_eV": 0.0, "distance_to_the_valence_top_of_the_other_spin_eV": 2.51}, "structure": {"cell": {"a": 7.168, "b": 12.39, "c": 7.64, "beta": 108.37}, "sites": [["K", "2a", 0, 0, 0], ["K", "4g", 0, 0.3329, 0], ["U", "2d", 0, 0.5, 0.5], ["Pu", "4h", 0, 0.1665, 0.5], ["S", "4i", 0.2375, 0, 0.7065], ["S", "8j", 0.2339, 0.3351, 0.7075]], "relaxed_in": "r²SCAN+rVV10", "starting_structure": "a calculated one from the Alexandria database"}, "ground_state": {"method": "r²SCAN+rVV10", "program": "dft", "energy_above_hull_meV_per_atom": 0, "magnetic_order": "ferromagnetic"}, "notes_on_the_results": {"notes": ["Electrons, whose edge lies at Γ: 3.05 mₑ along a, 6.78 along b and 190 normal to the ab plane, with a harmonic mean of 6.24. Their density-of-states mass, that of one band with both spins which would hold as many carriers as all their valleys do, is 5.58 mₑ. At the edge's own wavevector, the next band of its spin lies 0.10 eV higher. Among the states within 0.1 eV of the edge, that vertical distance falls to about 0.05 eV. The other spin's edge lies about 0.79 eV higher.", "Holes, whose edge lies at the zone-boundary point k = (0.5, 0.5, −0.5): 2.55 mₑ along b, 2.58 along a and 94 normal to the ab plane, with a harmonic mean of 3.79. Their density-of-states mass, that of one band with both spins which would hold as many carriers as all their valleys do, is 7.17 mₑ. At the edge's own wavevector, the next band of its spin lies 0.16 eV lower. Among the states within 0.1 eV of the edge, that vertical distance falls to zero. The other spin's edge lies about 2.51 eV lower.", "HSE06 puts the conduction bottom at zone-boundary point k = (0.5, 0.5, −0.5), so the electrons' masses may differ from these.", "HSE06 puts the valence top at Γ, so the holes' masses may differ from these.", "The gap of these bands, 0.14 eV, is well under HSE06's, 0.74, so their edges may be other states than the real ones, or have other shapes."], "on_the_method": {"known_error": "We have no test on magnets or on bands as narrow as its electrons' and holes', whose masses depend strongly on the functional, and whose real carriers often hop as small polarons."}}, "run_times": {"this_property": ["r²SCAN+rVV10 single point with band energies, 7 runs (12 atoms, 180 k-points, spin-polarised): from 90 s (bands at 12 k-points) to 4.2 min (bands at 263 k-points) on 16 vCPUs, summing to 19 min.", "BoltzTraP2, band interpolation and Boltzmann transport (12 atoms, 9 bands, 589 irreducible k-points): 27 s on 4 vCPUs (AMD EPYC).", "Together these used 5.0 vCPU-hours."]}}